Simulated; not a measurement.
{"formula": "ZrTiO4", "space_group": "P2/c", "property": "point defect", "of": {"defect": "interstitial Ti"}, "method": {"name": "HSE06 supercell at one k-point, with the atoms held where r²SCAN left them after a search in PBEsol, and corrected for its size", "program": "VASP 6.6.1, with our DFT code for the band gap and the permittivities, and pydefect 0.10.1 for the correction"}, "notes": ["Charges from +4 to 0 were calculated, in a supercell of 96 atoms whose images lie 10.4 Å apart. There, at one mean-value k-point, away from Γ, VASP relaxed 15 defect structures with PBEsol, and then, with r²SCAN, the best at each charge that the defect held. A relaxation stops, often at its first step in the second functional, once it is predicted to gain under 4 meV more in the first or 8 meV in the second, and that gain is counted. One that runs out of steps may have up to 50 meV left. The size correction (after Kumagai and Oba) uses a static permittivity of 20 to 43 by axis.", "VASP then ran HSE06 on five of the defect's structures and on the perfect cell, with the atoms held. Those are the states that were stable in r²SCAN or might become so, with any other spin that lay lowest in PBEsol but that neither of the two could hold, and the hybrid hasn't tested any other charge. The valence-band top is the perfect cell's highest level, moved by r²SCAN's step from its k-point to the true top, and the gap of 4.7 eV is HSE06's by our DFT code.", "Each charge's spin was chosen at a k-point that splits degenerate levels, and in PBEsol unless another came close there, so a higher one may be the true one. Only its likeliest places were calculated, so a lower one may have been missed. Only the nearest neighbours are listed, so longer bonds may be left out.", "The remaining notes are on the crystal's structure and ground state.", "In a wide-gap oxide of Ti, V, Nb, Ta, Mo or W, the gap in r²SCAN is typically 0 to 15% below the measured edge of absorption, by our tests."], "caution": "Some of these results are doubtful; see the notes after them.", "values": {"host_band_gap_eV": 4.74, "stable_charges": [4, 3, 2, 1, 0], "further_charges_may_be_stable": true, "transition_levels": [{"charges": "+4/+3", "above_valence_band_eV": 3.2, "below_conduction_band_eV": 1.55}, {"charges": "+3/+2", "above_valence_band_eV": 3.45, "below_conduction_band_eV": 1.29}, {"charges": "+2/+1", "above_valence_band_eV": 3.97, "below_conduction_band_eV": 0.77}, {"charges": "+1/0", "above_valence_band_eV": 4.09, "below_conduction_band_eV": 0.65}]}, "structure": {"cell": {"a": 4.901, "b": 5.186, "c": 5.047, "beta": 97.34}, "sites": [["Zr", "2e", 0, 0.237, 0.25], ["Ti", "2f", 0.5, 0.6948, 0.25], ["O", "4g", 0.239, 0.0776, 0.5915], ["O", "4g", 0.2558, 0.4355, 0.9941]], "relaxed_in": "r²SCAN", "starting_structure": "a calculated one from the Alexandria database"}, "ground_state": {"method": "r²SCAN", "program": "our DFT code", "energy_above_hull_meV_per_atom": 5, "magnetic_order": "none"}, "notes_on_the_results": {"notes": ["As the Fermi level rises through the gap, the defect's charge goes from +4 to +3, then +2, then +1, then 0. (+4/+3) lies 3.20 eV above the valence-band top and 1.55 eV below the conduction-band bottom. (+3/+2) lies 3.45 eV above the valence-band top and 1.29 eV below the conduction-band bottom. (+2/+1) lies 3.97 eV above the valence-band top and 0.77 eV below the conduction-band bottom. (+1/0) lies 4.09 eV above the valence-band top and 0.65 eV below the conduction-band bottom. No negative state was found to be stable in the gap.", "Counting from the valence-band top, the study from r²SCAN's energies, in the same gap, has (+4/+3) at 3.21 eV; (+3/+2) at 3.43 eV; (+2/+1) at 3.64 eV; (+1/0) at 3.88 eV.", "At a charge of +4, it has 6 O at 1.83 to 1.99 Å. At a charge of +3, with one unpaired electron and 66% of the atoms' spin on one Ti, it has 6 O at 1.88 to 2.05 Å. At a charge of +2, with two unpaired electrons and 89% of the atoms' spin on three Ti, it has 6 O at 1.90 to 2.11 Å. At a charge of +1, with one unpaired electron and 83% of the atoms' spin on three Ti, it has 7 O at 2.05 to 2.39 Å. At a charge of 0, it has 7 O at 2.08 to 2.36 Å.", "Where Ti has a partly filled d or f shell, its levels are less sure, since its structures and spins come from semilocal functionals, and a hybrid too can misplace such a shell. No run was made at a negative charge, since the search stops where PBEsol shows no level of the defect's own for more electrons, so such a state isn't ruled out.", "In r²SCAN another spin lay about as low at a charge of +2. The hybrid may not have been run with that spin, so such a charge may be more stable than it seems here.", "The charge +1 is stable by only 0.06 eV, which is within this method's error, so it may not be stable at all. In such a compound of Ti, HSE06's gap may be too wide as well as too narrow, and the levels' depths err with it."], "on_the_method": {"known_error": "This sort of defect wasn't checked systematically, but donors' levels deeper than 0.1 eV were 0.3 eV from measured ones on average, and anion vacancies' 0.5 eV."}}, "run_times": {"this_property": ["Our DFT code, r²SCAN single point (12 atoms, 90 k-points): 8 s on 4 vCPUs (AMD EPYC).", "Our DFT code, HSE06 single point with band energies (12 atoms, 40 k-points, bands at 6 k-points): 50 s on 16 vCPUs (AMD EPYC).", "Our DFT code, r²SCAN single point with band energies (12 atoms, 160 k-points, bands at 4 k-points): 12 s on 4 vCPUs (AMD EPYC).", "Our DFT code, r²SCAN DFPT Γ-point phonons, permittivity and Born charges with their ground state (12 atoms, 90 k-points, further k-points of its own for the field's response): 20 s on 16 vCPUs (AMD EPYC).", "pydefect, finite-size charge corrections, 22 runs: 2 to 5 s each on 4 vCPUs, summing to 70 s.", "Its runs, timed or not, include those on the perfect crystal, and the semilocal search for the defect's structures."]}}